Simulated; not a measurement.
{"formula": "ZrIBr2", "space_group": "Ama2", "property": "refractive index and optical absorption", "method": {"name": "r²SCAN+rVV10 by independent particles, moved to HSE06's gap, without excitons, local fields, phonons or spin–orbit coupling", "program": "dft", "known_error": "We have no test on magnets, and in our tests on 54 other crystals with direct gaps over 1.2 eV, it missed the refractive index measured below the gap by 3% on average."}, "notes": ["Spin–orbit coupling, which is left out, may change the gap and this spectrum.", "The onsets share the error of HSE06's gap. We have no test on such magnets, and in our tests on 44 magnetic insulators of 3d metals HSE06 missed the measured gap by 0.7 eV on average.", "The remaining notes are on the crystal's structure and ground state.", "The ground state's two gaps alone don't show whether spin–orbit coupling has inverted the bands.", "r²SCAN+rVV10 can choose the wrong magnetic order, or give one to a crystal that really has none."], "caution": "Some of these results are doubtful; see the notes after them.", "values": {"refractive_index_at_long_wavelengths": 3.23, "electronic_permittivity": 12.8, "refractive_index_at_589_nm": 1.56, "refractive_index_at_589_nm_by_polarisation": {"along a": 0.3, "along b": 2.16, "along c": 2.22}, "birefringence_at_long_wavelengths": 3.284, "birefringence_at_589_nm": 1.922, "abbe_number": null, "onset_of_direct_absorption_at_1_per_μm_eV": 0.95, "onset_above_band_gap_eV": 0.23, "onset_of_direct_absorption_at_10_per_μm_eV": 0.97, "direct_absorption_at_589_nm_per_μm": 19, "efficiency_of_an_ideal_solar_cell_0.5_μm_thick_by_direct_absorption_percent": 20.6}, "structure": {"cell": {"a": 6.307, "b": 6.821, "c": 12.45}, "sites": [["Zr", "4a", 0, 0, 0], ["I", "4b", 0.25, 0.1854, 0.1665], ["Br", "4b", 0.25, 0.1621, 0.8464], ["Br", "4b", 0.25, 0.1796, 0.4911]], "relaxed_in": "r²SCAN+rVV10", "starting_structure": "a calculated one from the Open Quantum Materials Database"}, "ground_state": {"method": "r²SCAN+rVV10", "program": "dft", "energy_above_hull_meV_per_atom": 7, "magnetic_order": "antiferromagnetic"}, "notes_on_the_results": {"notes": ["Every transition is moved up by 0.61 eV, which makes the least direct gap 0.95 eV, as in HSE06. The band gap in HSE06 is 0.72 eV, and without phonons nothing is absorbed between the two.", "The transition across r²SCAN+rVV10's least direct gap is weak: its Kane energy 2|p|²/m is 0.81 eV, as a mean over polarisations (2.4 along a, 0.01 along b and 0.01 along c). Several states lie at each end, and the Kane energy is summed over those at one end. The first transition at that point whose mean Kane energy is 1 eV or more lies 0.17 eV higher. But absorption is strong just above that gap, so the transition across the least direct gap doesn't describe the edge.", "Some polarisation reaches 1 per μm at 0.95 eV, and at 1.26 eV all of them do, a spread of 0.30 eV. By axis, it is first reached at 0.95 eV along a, 1.03 eV along b and 1.01 eV along c.", "Up to 8 eV, the mean ε₂, smoothed by 0.1 eV, has peaks of 34 at 1.1 eV, 4.6 at 4.5 eV and 5.3 at 7.2 eV.", "Light of 589 nm lies above the direct gap, so the index there is the real part of a complex one, which we haven't tested and which can change fast with the wavelength. The mean index doesn't rise from 656 nm to 486, where it is 1.59 and 1.58, so it has no Abbe number.", "The mean indices, the absorption, its onsets and the efficiency are from n and k averaged over the three principal polarisations, whose permittivities are the eigenvalues of the complex tensor. The electronic permittivity is the mean of those eigenvalues in the static limit, and so needn't be the mean index squared. At 589 nm the three polarisations have indices of 0.30, 2.16 and 2.22, and coefficients 4πk/λ of 57, 0.42 and 0.43 per μm. Where the polarisations differ much, a real film or powder can be far from their mean, depending on its grains' size and orientation. For the first polarisation, ε₁ is negative, and a flat face would reflect 87% of the light, so the coefficient says how fast light dies away inside the crystal, and not how much of a beam is absorbed. Strong transitions at lower photon energies push at least one polarisation's ε₁ near or below zero there. Local fields and those transitions' lifetimes would move and weaken that resonance, so the values at this wavelength are only rough.", "Sunlight (AM1.5G) offers 59.5 mA/cm² above the band gap of 0.72 eV, of which a film 500 nm thick on a mirror, with no reflection at its front, absorbs 50.9 by direct transitions. With only the radiative loss of a perfect absorber with that gap, a film's efficiency would be 20.6%. That is as uncertain as the absorption near the edge.", "The shift exceeds the gap that it corrects, so the strength of the absorption near the edge is uncertain. Where that absorption is strong, the index is uncertain too, even at long wavelengths. In a magnet one shift for all transitions is crude, and those within an ion's own shell, which colour many such crystals, are missing. Local fields would lower the index and the absorption most for light polarised perpendicular to its chains. If p, d or f levels of I form a band edge, spin–orbit coupling mixes them, which can brighten a weak or forbidden transition, though not one that parity forbids, and can shrink the spread between polarisations.", "The remaining notes are on the crystal's structure and ground state.", "In r²SCAN+rVV10, a gap as narrow as this crystal's is often half the real one, or less."]}, "run_times": {"this_property": ["HSE06 single point with band energies, 2 runs (16 atoms, 18 k-points, spin-polarised): 70 s (bands at 7 k-points) and 2.3 min (bands at 5 k-points) on 16 vCPUs (Intel Xeon).", "r²SCAN+rVV10 single point with independent-particle optics (16 atoms, 192 k-points, 96-point k-mesh for the optics, 198 bands, k·p interpolation between the k-points, spin-polarised): 93 s on 16 vCPUs (AMD EPYC).", "r²SCAN+rVV10 single point with independent-particle optics (16 atoms, 192 k-points, 1 k-point for the optics, 42 empty bands, spin-polarised): 66 s on 16 vCPUs (AMD EPYC).", "Together these used 98 vCPU-minutes."]}}